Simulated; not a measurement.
{"formula": "RbYP2O7", "space_group": "P2_1/c", "property": "orbital make-up of the electronic states", "method": {"name": "r²SCAN, with Löwdin's projections of the states", "program": "our DFT code", "known_error": "In our tests on 61 crystals, our DFT code and VASP agreed within 0.05 eV on a centre and 1 point on a share nine times in ten, but another choice of orbitals often changes a share by 10 to 60% of itself, and typically moves a centre by 0.1 eV, or by 0.3 for an early metal's d and 0.7 for a metal's p."}, "notes": ["Our DFT code projects the states on free atoms' orbitals, made orthogonal by Löwdin's method, and our own script averages over energy, so counts and shares are approximate.", "A shell's centre is the mean energy of the middle 80% of its filled states, over all its element's atoms, and its marks are the means around their 10% and 90% points. Its count includes its share of the bonds, so a formally empty shell has one too.", "What a shell has below the lowest energy that is counted, as in the 2s bands of N, O and F, is left out, so its count can be short.", "Energies are from the valence-band top, and states are counted down to −12 eV, or −17 for Rb 4p. A shell may have gaps between its marks, so its centre is a mean and needn't be a level. Weight in a distant band can pull a mark far out, and the centre too.", "The shares of the highest filled and the lowest empty state are means over any states that are degenerate with them. Those within 0.3 eV can differ, since a flatter band nearby can outweigh that state.", "The d shell of Y is wide enough to take in part of the neighbours' states, so its weight in the filled states can be too high.", "These states are calculated without spin–orbit coupling, which would split Rb 4p.", "The remaining notes are on the crystal's structure and ground state.", "The gap in r²SCAN is typically 20 to 30% too narrow, by our tests."], "caution": "Some of these results are doubtful; see the notes after them.", "structure": {"cell": {"a": 7.723, "b": 10.994, "c": 8.703, "beta": 105.52}, "sites": [["Rb", "4e", 0.188, 0.1775, 0.0623], ["Y", "4e", 0.2332, 0.5963, 0.2512], ["P", "4e", 0.1294, 0.6018, 0.815], ["P", "4e", 0.4372, 0.639, 0.687], ["O", "4e", 0.0098, 0.5043, 0.7155], ["O", "4e", 0.0755, 0.7283, 0.7473], ["O", "4e", 0.138, 0.5931, 0.9894], ["O", "4e", 0.3301, 0.5737, 0.8014], ["O", "4e", 0.332, 0.6104, 0.5175], ["O", "4e", 0.3776, 0.0813, 0.7667], ["O", "4e", 0.4492, 0.7264, 0.2279]], "relaxed_in": "r²SCAN", "starting_structure": "a measured one from the Crystallography Open Database"}, "values": {"filled_shells": {"Rb 4p": {"electrons_per_atom": 6.0, "centre_eV": -8.53, "lower_mark_eV": -8.6, "upper_mark_eV": -8.5}, "Y 4d": {"electrons_per_atom": 1.1, "centre_eV": -3.31, "lower_mark_eV": -6.3, "upper_mark_eV": -0.8}, "P 3p": {"electrons_per_atom": 1.1, "centre_eV": -4.91, "lower_mark_eV": -8.2, "upper_mark_eV": -2.4}, "O 2p": {"electrons_per_atom": 5.0, "centre_eV": -2.51, "lower_mark_eV": -6.0, "upper_mark_eV": -0.4}}, "shares_within_0.3_eV_of_the_valence_band_top_percent": {"O 2p": 98, "Y 4d": 1, "the rest": 1}, "shares_within_0.3_eV_of_the_conduction_band_bottom_percent": {"Y 4d": 2, "O 2p": 2, "the rest": 95}, "shares_of_the_highest_filled_state_percent": {"O 2p": 98, "the rest": 1}, "shares_of_the_lowest_empty_state_percent": {"Y 4d": 2, "O 2p": 1, "the rest": 97}}, "ground_state": {"method": "r²SCAN", "program": "our DFT code", "energy_above_hull_meV_per_atom": 0, "magnetic_order": "none"}, "notes_on_the_results": {"notes": ["The highest energy at which Rb 4p holds most of the states is −8.42 eV, and the next band begins 1.40 eV above that.", "The rest of the states lies in shells that aren't named, such as most elements' outer s, or in no orbital, as between the atoms. At the conduction-band bottom it is so large that the named shells are a poor description. Most metals' empty p shells aren't projected on, so their neighbours' counts and shares take in part of that weight."]}, "run_times": {"this_property": ["Our DFT code, r²SCAN single point with density of states (44 atoms, 36 k-points, 280-point k-mesh for the density of states): 97 s on 16 vCPUs (AMD EPYC)."]}}